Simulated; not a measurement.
{"formula": "Ra2NiPoO6", "space_group": "R-3m", "property": "electric field gradients and quadrupole couplings", "method": {"name": "r²SCAN+U (U = 2.4 eV on Ni)", "program": "our DFT code", "known_error": "In our tests on 74 crystals, none a known magnet or with a U, 83 quadrupole couplings lay typically 10% from the measured ones, but small ones can be far off, and in four salts with nearly degenerate d orbitals Fe's Mössbauer splittings were mostly 1.6 to 3 times too large."}, "notes": ["The gradients are for atoms at rest. Vzz is the tensor's principal value of largest size. A coupling is the size of eQVzz/h, for the isotope's tabulated quadrupole moment Q (Stone, IAEA, INDC(NDS)-0833, 2021). A site's number counts its element's sites in the structure's order.", "Spin–orbit coupling is left out, which can move the gradients at and beside Po. In our tests it moved some heavy elements' by next to nothing, and Bi's in Bi₂Se₃ by over half.", "The gradient at Ni is less sure than the known error says. In our repeats of gradients over 0.3 × 10²¹ V/m² that passed our other checks, our DFT code's and VASP's sizes differed by over a quarter at 17 of 48 sites of Ni and 12 of 44 of Ir, against 4% of all others.", "The remaining notes are on the crystal's structure and ground state.", "Rough estimates, from structures that learned potentials relaxed, put some other structures of this formula higher, and DFT didn't calculate them.", "Nearly all the compounds of Po and Ra from which the hull is built are copies of like elements' compounds, so a missing competing phase is likelier than usual.", "In our tests on oxides of divalent Mn or Ni, the gap in r²SCAN with a U was mostly too narrow, by up to 1.8 eV.", "r²SCAN+U can choose the wrong magnetic order, or give one to a crystal that really has none."], "structure": {"cell": {"a": 6.004, "c": 29.628}, "sites": [["Ra", "6c", 0, 0, 0.125], ["Ra", "6c", 0, 0, 0.2847], ["Ni", "6c", 0, 0, 0.4067], ["Po", "3a", 0, 0, 0], ["Po", "3b", 0, 0, 0.5], ["O", "18h", 0.1534, 0.8466, 0.457], ["O", "18h", 0.1609, 0.8391, 0.0405]], "relaxed_in": "r²SCAN+U (U = 2.4 eV on Ni)", "starting_structure": "a guess, made by putting other elements into another crystal's structure, with its cell estimated from like compounds, by learned potentials and a fit to DFT's volumes"}, "values": {"sites": {"Ra1": {"Vzz_1e21_V_per_m2": 6.41, "asymmetry": 0.02}, "Ra2": {"Vzz_1e21_V_per_m2": 9.88, "asymmetry": 0.04}, "Ni": {"Vzz_1e21_V_per_m2": 0.73, "asymmetry": 0.13, "isotope": "61Ni", "quadrupole_coupling_size_MHz": 2.87, "highest_NQR_line_MHz": 1.44}, "Po1": {"Vzz_1e21_V_per_m2": 3.74, "asymmetry": 0.11}, "Po2": {"Vzz_1e21_V_per_m2": -5.54, "asymmetry": 0.01}, "O1": {"Vzz_1e21_V_per_m2": 9.96, "asymmetry": 0.53, "Vzz_axis": "towards a neighbouring Po", "isotope": "17O", "quadrupole_coupling_size_MHz": 6.16, "highest_NQR_line_MHz": 1.76}, "O2": {"Vzz_1e21_V_per_m2": 14.3, "asymmetry": 0.04, "Vzz_axis": "along its bonds to Ni and Po", "isotope": "17O", "quadrupole_coupling_size_MHz": 8.82, "highest_NQR_line_MHz": 2.65}}}, "ground_state": {"method": "r²SCAN+U", "program": "our DFT code", "energy_above_hull_meV_per_atom": 0, "magnetic_order": "antiferromagnetic"}, "notes_on_the_results": {"notes": ["By Löwdin's projections, O1's p orbital along the axis of Vzz holds 1.48 electrons, and the two across it 1.77 each on average; O2's p orbital along the axis of Vzz holds 1.45 electrons, and the two across it 1.80 each on average. These counts move charge from anions to cations, so they compare only between sites with like neighbours, and to about 0.03 electron. In our tests such counts followed large changes of a gradient, but not always those of about 10%.", "We haven't compared a gradient at Ra1, Ra2, Po1 and Po2 with measurement, so the known error doesn't cover it.", "The gradients are those of the magnetic state, whose order, uneven filling of the orbitals or slight distortion can give a site a gradient or an asymmetry that the structure's symmetry forbids. Where it makes a site's atoms differ, the largest is given. Vzz runs from +13.7 to +14.3 at O2. An NQR line leaves out the hyperfine field of that order, which would split it."]}, "run_times": {"this_property": ["Our DFT code, r²SCAN+U single point with electric field gradients (40 atoms, 72 k-points, spin-polarised): 2.9 min on 16 vCPUs (Intel Xeon).", "Our DFT code, r²SCAN+U single point (40 atoms, 72 k-points, spin-polarised): 3.5 min on 16 vCPUs (Intel Xeon).", "Together these used 1.7 vCPU-hours."]}}